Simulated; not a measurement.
{"formula": "SrLaAuO3", "space_group": "Cmcm", "property": "effective masses", "method": {"name": "r²SCAN without spin–orbit coupling or phonons, as the bare bands' conductivity masses, averaged over each edge's carriers at 300 K", "program": "The DFT code and BoltzTraP2 26.3.1", "known_error": "In our tests against HSE06 with spin–orbit coupling, r²SCAN's mean masses were 8% off for the electrons of 12 semiconductors and 13% off for the holes of nine, which were mostly too light."}, "notes": ["A carrier's mass is the harmonic mean over directions.", "The distance to the next band is the least at one k-point, among the states within 0.1 eV of the edge.", "Spin–orbit coupling on its heavy atoms can change the masses markedly.", "Values are capped at 50 mₑ. A heavier mass is only rough, and the interpolation's noise can make it far too light.", "Coordinates of k are in the reciprocal axes of the conventional cell.", "The remaining notes are on the crystal's structure and ground state.", "In our tests on compounds of Rh, Ir, Pd, Pt or Au with oxygen or a halogen, the gap in r²SCAN was typically 30 to 50% narrower than HSE06's, which may itself be too wide.", "With spin–orbit coupling a gap in r²SCAN is usually too narrow, so it needn't be nearer the real one than the gap without."], "values": {"electron_mass_mₑ": 0.97, "electron_masses_by_direction_mₑ": {"along a": 0.39, "along c": 1.9, "along b": "over 50"}, "electron_density_of_states_mass_mₑ": 3.1, "effective_density_of_conduction_states_at_300_K_per_cm3": 1.4e+20, "conduction_bottom_at": "zone-boundary point k = (0.5, 0.5, 0)", "distance_to_the_next_conduction_band_eV": 0.42, "hole_mass_mₑ": 2.1, "hole_masses_by_direction_mₑ": {"along c": 0.89, "along b": 5.7, "along a": 9.9}, "hole_density_of_states_mass_mₑ": 4.2, "effective_density_of_valence_states_at_300_K_per_cm3": 2.2e+20, "valence_top_at": "Γ", "distance_to_the_next_valence_band_eV": 0.07}, "structure": {"cell": {"a": 3.955, "b": 13.346, "c": 8.672}, "sites": [["Sr", "4c", 0, 0.3208, 0.25], ["La", "4a", 0, 0, 0], ["Au", "4c", 0, 0.623, 0.25], ["O", "4c", 0, 0.9254, 0.25], ["O", "8f", 0, 0.3834, 0.52]], "relaxed_in": "r²SCAN", "starting_structure": "a calculated one from the Open Quantum Materials Database"}, "ground_state": {"method": "r²SCAN", "program": "dft", "energy_above_hull_meV_per_atom": 95, "magnetic_order": "none"}, "notes_on_the_results": {"notes": ["Electrons, whose edge lies at the zone-boundary point k = (0.5, 0.5, 0): 0.39 mₑ along a, 1.93 along c and 500 along b, with a harmonic mean of 0.97. Their density-of-states mass, with all bands and valleys, is 3.08 mₑ. At the edge's own wavevector, the next band lies 0.73 eV higher. Among the states within 0.1 eV of the edge, that vertical distance falls to about 0.42 eV."]}, "run_times": {"this_property": ["r²SCAN single point with band energies, 2 runs (12 atoms, 48 k-points): 11 s (bands at 1 k-point) and 19 s (bands at 64 k-points) on 4 vCPUs (AMD EPYC).", "r²SCAN single point with band energies, 4 runs (12 atoms, 48 k-points): from 10 s (bands at 254 k-points) to 14 s (bands at 320 k-points) on 16 vCPUs (AMD EPYC), summing to 51 s.", "BoltzTraP2, band interpolation and Boltzmann transport (12 atoms, 6 bands, 560 irreducible k-points): 7 s on 4 vCPUs (AMD EPYC).", "Together these used 16 vCPU-minutes."]}}